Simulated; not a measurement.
{"formula": "C6H8MnN8O4", "space_group": "Pnnm", "property": "altermagnetism and spin splitting", "method": {"name": "r²SCAN+rVV10", "program": "dft", "known_error": "Its classing of a given order agreed with a second analysis for all 137 antiferromagnets in our tests, so it is as sure as the calculated order and structure."}, "notes": ["In the calculated order, spins are opposed in all of the Mn–Mn pairs at 5.60 Å and in none at 7.05 Å. The real crystal's pattern can be another.", "The remaining notes are on the crystal's structure and ground state.", "Without a U, the gap in r²SCAN+rVV10 of a compound with moments on an open d shell can be several times too narrow.", "r²SCAN+rVV10 can choose the wrong magnetic order, or give one to a crystal that really has none."], "values": {"is_altermagnet": false, "largest_spin_moment_within_a_sphere_μB": 4.21, "best_other_order_less_best_altermagnet_meV_per_magnetic_atom": -6.2}, "structure": {"cell": {"a": 5.598, "b": 14.326, "c": 7.051}, "sites": [["Mn", "2a", 0, 0, 0], ["C", "4f", 0, 0.5, 0.3899], ["C", "4g", 0.1597, 0.2944, 0], ["C", "4g", 0.1608, 0.7902, 0], ["O", "8h", 0.1976, 0.4898, 0.3086], ["N", "4g", 0.0239, 0.1534, 0], ["N", "4g", 0.0839, 0.7012, 0], ["N", "4g", 0.2287, 0.2069, 0], ["N", "4g", 0.2398, 0.6248, 0], ["H", "4g", 0.2758, 0.3546, 0], ["H", "4g", 0.3484, 0.8082, 0], ["H", "8h", 0.2058, 0.5847, 0.1165]], "relaxed_in": "r²SCAN+rVV10", "starting_structure": "a measured one from the Crystallography Open Database"}, "ground_state": {"method": "r²SCAN+rVV10", "program": "dft", "energy_above_hull_meV_per_atom": 259, "magnetic_order": "antiferromagnetic"}, "notes_on_the_results": {"notes": ["It isn't an altermagnet, since a translation takes one spin's atoms to the other's, which makes the two spins' bands the same at every k-point. Of the orders that were searched, the best altermagnet lies 6.2 meV per Mn higher. That compares the best order of each sort on the structure and k-points of the search's rougher runs, and so leaves out what each gains by relaxing."]}}